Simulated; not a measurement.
{"step": "N2H4* + Cl* → NH2NH* + HCl*", "covered_by": "Cl*, 6 in the cell, or 5.6 a nm²", "face": "Rh(211)", "about": "Part of a network of reactions for the thermal atomic layer deposition of Rh on itself. The slab was cut from the crystal at rev-vdW-DF2's lattice (a = 3.811 Å), and is 8.4 Å thick, with its lowest 50% of atoms held. It has (111) terraces three atoms wide, between (100) steps. In rev-vdW-DF2's tests of this slab with Cl, CO and an adatom, a finer k-mesh than the energies' moved an energy of adsorption by up to 0.02 eV (1.3%), a wider cell (where the site was the same) by 0.006 eV (0.4%), and more held layers by 0.03 eV (1.7%), where the percentages are of those energies' mean size. The clean slab has no moment in rev-vdW-DF2, but r²SCAN+rVV10 has a magnetic state that is 2 meV an atom lower, which isn't used.", "method": "Plane-wave PAW DFT in our DFT code. rev-vdW-DF2 made the structures and vibrations, from starts that learned potentials proposed, and r²SCAN+rVV10, optB88-vdW and RPBE are single points on those structures. optB88-vdW is close kin to rev-vdW-DF2, so their agreement shows little. RPBE has no dispersion, so it binds large fragments too weakly, to the slab and to each other. A star marks what is adsorbed. Energies are electronic, with no zero-point energy unless they say so. PET-MAD ran with D3 dispersion. The slab is Rh72, with its lowest 36 atoms held, in a cell of 1.07 nm² by 25 Å, with a dipole correction. Its k-mesh is 2×2 shifted for structures and 3×3 for energies, which are extrapolated from a Gaussian smearing of 0.2 eV. Each energy had a search for lower electronic states. rev-vdW-DF2's also tested for a magnet, and the other methods have spin only where it found one. In a bond or a structure the slab's atoms are marked (s) and the layer's (l), and z is from the slab's highest atom under the layer alone. Atoms count as bonded within 1.22 times the sum of their covalent radii plus 0.1 Å, and hollows of different stacking aren't told apart. Wavenumbers are with the slab held still, so by the reduced mass the stretch of a bond to one of its atoms is too low, by up to about half where that atom is much the lighter. The layer is held still too, so the stretch of a heavy atom's bond to one of its light atoms can be several times too low. The layer's copies are spectators, and whatever the equation names is added to them. Every structure has that same count, which stay whole on the slab but are arranged anew, and its energy is taken against the layer alone, as its own search arranged it, which needn't be the lowest way. What is added can squeeze the spectators into the rest of a small cell, which can cost more than on a wide face at this coverage. Only a metal atom that is added, bare or in a complex, may bond to spectators, and not if one of its ligands is their like. Any other bond to one counts as another species, and so as another step. Whether such a layer would form, or last at a process's temperature, isn't tested here. Each reactant and product is at its lowest found, in a cell of its own with the whole layer.", "the_layer_alone_in_rev-vdW-DF2": {"copies_by_their_bonds": {"Cl to 3 Rh": 3, "Cl to 2 Rh": 3}}, "search": "The learned potential PET-MAD began 18 scans and 40 guesses with the bonds half made, tried tops in 64 further arrangements of the spectators, and refined the lowest. DFT tried 2 of its lowest paths, and a lower one may exist. Moves between sites, of the spectators too, are taken to be faster than the step.", "known_errors": ["Against 15 barriers of small molecules on Ru, Rh, Ir and NiAl, derived from measurements (three are those of functionals that match molecular beams, one of them RPBE), the mean absolute error was 0.41 eV (46% of the mean size) in rev-vdW-DF2, 0.50 (55%) in r²SCAN+rVV10, 0.35 (39%) in optB88-vdW and 0.16 (18%) in RPBE. On average rev-vdW-DF2 put the 7 from the gas 0.56 eV (77%) too low, the 5 splittings on the surface 0.29 eV (31%) too low and the 3 recombinations 0.28 eV (22%) too high. In rev-vdW-DF2, 29 differences between them of over 0.2 eV (0.87 on average) were 58% off, and 86% had the right sign. So rev-vdW-DF2 missed our pass mark (0.2 eV and 25%, with differences under 50% off and 85% right in sign). RPBE met it. Trends between faces are barely tested. No measured case had a halogen, a precursor or a large ligand, or was on Mo or a silicide.", "That check is of clean faces. Among spectators only two values were checked, water's binding among O on Ru and CO's barrier to burning among O on Rh (with 0.44 of a layer, against the measured 0.5), and the mean absolute error was 0.18 eV (20% of the mean size) in rev-vdW-DF2, 0.33 (37%) in r²SCAN+rVV10, 0.18 (21%) in optB88-vdW and 0.27 (30%) in RPBE. These are too few for a pass.", "A lower arrangement may exist. A fragment that is no step's reactant has seldom had such a start.", "Of 161 random states and tops on covered faces, a search twice as long from another seed found one lower by over 0.1 eV for 29 (18%), by 1.12 eV at most, and only a higher one for 25. It found one for 1 of the 2 that had none.", "In 14 random cases with no spin in the narrower cells, VASP's r²SCAN+rVV10 gave the saddles' heights over their two ends within 0.008 eV of this program's on average (1.0% of their mean size), and 0.04 eV at worst."], "outcome": "The top is a saddle that was converged on DFT's forces, with a negative curvature along its mode. DFT relaxations from its two sides gave the structures before and after it. Those could stop at 0.05 eV/Å, so either may be a shelf and no true minimum.", "top_above_the_reactants_eV": {"covered": {"rev-vdW-DF2": 1.55, "r²SCAN+rVV10": 1.67, "optB88-vdW": 1.54, "RPBE": 1.6, "range": "0.13 eV, 8% of their mean size (0.13 eV without RPBE)"}, "clean": {"rev-vdW-DF2": 1.68, "r²SCAN+rVV10": 1.84, "optB88-vdW": 1.63, "RPBE": 1.44}}, "top_above_the_products_eV": {"covered": {"rev-vdW-DF2": 0.81, "r²SCAN+rVV10": 0.88, "optB88-vdW": 0.78, "RPBE": 0.76, "range": "0.12 eV, 15% of their mean size (0.10 eV without RPBE)"}}, "reaction_energy_eV": {"covered": {"rev-vdW-DF2": 0.75, "r²SCAN+rVV10": 0.8, "optB88-vdW": 0.76, "RPBE": 0.84, "range": "0.09 eV, 11% of their mean size (0.05 eV without RPBE)", "signs": "agree"}}, "rise_of_the_top_from_the_clean_face_eV": {"rev-vdW-DF2": 0.75, "r²SCAN+rVV10": 0.7, "optB88-vdW": 0.73, "RPBE": 1.35, "range": "0.65 eV, 74% of their mean size (0.05 eV without RPBE)", "signs": "agree"}, "rates": {"about": "By transition-state theory, at kT/h over the highest in free energy of the top and the two sides, with no tunnelling, diffusion or count of equivalent paths. Where two fragments meet, a constant is per site, and is to be multiplied by both coverages. The adsorbate's atoms vibrate harmonically on a rigid slab, with imaginary modes and those under 50 cm⁻¹ raised to that, which understates the entropy of what is loosely bound. They leave out the layer's own vibrations and the entropy of its arrangements.", "°C": [200, 300, 400], "forward": {"rev-vdW-DF2_zero_point_change_to_the_top_eV": -0.17, "rev-vdW-DF2_prefactor_over_the_top_at_300_°C_per_s": "1.5e+13", "log10_rate_constant_per_s": {"rev-vdW-DF2": [-1.7, 1.0, 2.9], "r²SCAN+rVV10": [-3.0, -0.1, 2.0], "optB88-vdW": [-1.6, 1.1, 3.0], "RPBE": [-2.2, 0.6, 2.5], "range": [1.4, 1.2, 1.0], "range_without_RPBE": [1.4, 1.2, 1.0]}}, "backward": {"rev-vdW-DF2_zero_point_change_to_the_top_eV": -0.02, "rev-vdW-DF2_prefactor_over_the_top_at_300_°C_per_s": "9.6e+12", "log10_rate_constant_per_s": {"rev-vdW-DF2": [4.6, 6.1, 7.1], "r²SCAN+rVV10": [3.8, 5.4, 6.6], "optB88-vdW": [4.8, 6.3, 7.3], "RPBE": [5.1, 6.5, 7.5], "range": [1.3, 1.1, 0.9], "range_without_RPBE": [1.0, 0.9, 0.7]}}}, "in_rev-vdW-DF2": {"apart": {"N2H4*": "N to 1 Rh (×2)", "Cl*": "Cl to 2 Rh", "HCl*": "Cl to 1 Rh", "NH2NH*": "N to 2 Rh; N to 1 Rh"}, "along_the_path": {"before": {"eV_against_the_top_on_the_structures_mesh": -1.3, "parting_N1–H2_Å": 1.04, "forming_H2–Cl7_Å": 2.28, "bonded": "N to 1 Rh (×2); Cl to 1 Rh"}, "top": {"eV_against_the_top_on_the_structures_mesh": 0.0, "parting_N1–H2_Å": 2.43, "forming_H2–Cl7_Å": 1.33, "bonded": "N to 1 Rh (×2); Cl to 1 Rh"}, "after": {"eV_against_the_top_on_the_structures_mesh": -0.08, "parting_N1–H2_Å": 3.16, "forming_H2–Cl7_Å": 1.41, "bonded": "N to 1 Rh (×2); Cl to 1 Rh"}}, "at_the_top": {"bonds_to_the_slab_Å": {"N1–Rh(s)": [2.04], "N4–Rh(s)": [2.13], "Cl7–Rh(s)": [2.51]}, "own_bonds_Å": {"N1–H3": 1.03, "N1–N4": 1.43, "N4–H5": 1.03, "N4–H6": 1.03, "H2–Cl7": 1.33}, "bader_charge_e": 0.04, "bader_charges_e": {"N1": -0.58, "H2": 0.35, "H3": 0.37, "N4": -0.66, "H5": 0.41, "H6": 0.43, "Cl7": -0.28}, "work_function_eV": {"the_layer_alone": 5.68, "with_it": 5.41}, "wavenumbers_cm-1": "432i 80 124 146 187 211 240 389 476 614 673 757 896 1110 1161 1387 1541 2338 3192 3268 3294", "to_the_nearest_spectators_Å": ["H2–Cl(l) 2.25", "H6–Cl(l) 2.46", "H5–Cl(l) 2.48"], "structure_Å": "N1 0.00 0.00 1.22; H2 -2.03 -1.00 2.09; H3 0.32 0.78 1.82; N4 1.04 -0.97 1.23; H5 1.78 -0.77 1.93; H6 0.64 -1.91 1.39; Cl7 -3.21 -0.39 2.02; Rh(s) -0.11 0.71 -0.68; Rh(s) 1.94 -0.93 -0.70; Rh(s) -3.87 -1.71 -0.01; Cl(l) -1.29 -3.13 2.18; Cl(l) 1.92 -3.96 0.95; Cl(l) 3.77 0.72 1.97"}}, "run_times": ["a search for a fragment's layers with the learned potential PET-MAD (90 atoms): 3,252 s on 16 vCPUs (AMD EPYC).", "anneals by molecular dynamics, and relaxations with a learned potential, and not DFT (78 atoms): 102 s on one shared H100.", "relaxations with a learned potential, and not DFT (78 atoms): 1 s on one shared H100.", "rev-vdW-DF2 relaxation of a slab in our DFT code, 4 runs (78 atoms): 85 to 139 s each on 16 vCPUs (AMD EPYC).", "rev-vdW-DF2 single point on a slab in our DFT code, with a search for lower electronic states, 3 runs (78 to 85 atoms): 26 to 351 s each on 16 vCPUs (AMD EPYC).", "a search for a fragment's poses with the learned potential PET-MAD (78 atoms): 161 s on 16 vCPUs (AMD EPYC).", "a search for a step's saddles with the learned potential PET-MAD, 2 runs (79 to 85 atoms): 1,870 to 2,262 s each on 16 vCPUs (AMD EPYC).", "a search for a fragment's poses among spectators with the learned potential PET-MAD (84 atoms): 508 s on 16 vCPUs (Intel Xeon).", "rev-vdW-DF2 search for a saddle and its ends in our DFT code, with the learned potential PET-MAD choosing the steps (85 atoms): 2,955 s on 16 vCPUs (AMD EPYC).", "r²SCAN+rVV10 single point on a slab in our DFT code, with a search for lower electronic states, 2 runs (78 to 85 atoms): 245 to 249 s each on 16 vCPUs (AMD EPYC).", "optB88-vdW single point on a slab in our DFT code, with a search for lower electronic states, 2 runs (78 to 85 atoms): 57 to 74 s each on 16 vCPUs (AMD EPYC).", "RPBE single point on a slab in our DFT code, with a search for lower electronic states, 2 runs (78 to 85 atoms): 45 to 60 s each on 16 vCPUs (AMD EPYC).", "rev-vdW-DF2 force constants of an adsorbate by finite differences in our DFT code, 2 runs (85 atoms): 529 to 587 s each on 16 vCPUs (Intel Xeon)."]}